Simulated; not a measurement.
{"formula": "C8H7ClO3", "space_group": "P2_1", "property": "Bader charges", "method": {"name": "r²SCAN+rVV10, with Bader's analysis of the density", "program": "our DFT code", "known_error": "In our tests on over 100 crystals, our DFT code's and VASP's mean charges of an element differed by 0.01 e in the median, and by about 0.3 e at most, in perchlorates, where our DFT code's match a calculation with all the electrons."}, "notes": ["Sites are numbered by element in the order of the structure's list, and are given only where an element's atoms differ by 0.05 e or more.", "A Bader charge is not an oxidation state: in a salt it's usually smaller, and in an alloy it also counts how the atoms share the space.", "Our own script averages the atoms' charges, and gives any maximum of the density on a bond between two like atoms of a non-metal or metalloid to those atoms.", "The remaining notes are on the crystal's structure and ground state.", "In a crystal of molecules, the gap in r²SCAN+rVV10 was typically 35 to 45% narrower than by G₀W₀ in our tests."], "values": {"mean_charges_e": {"C": 0.28, "H": 0.24, "O": -1.22, "Cl": -0.26}, "charges_of_unlike_sites_e": {"C1": 1.69, "C2": 0.03, "C3": 0.02, "C4": 0.57, "C5": 0.01, "C6": -0.02, "C7": -0.02, "C8": 0.0, "C9": 1.69, "C10": -0.01, "C11": -0.02, "C12": -0.02, "C13": 0.02, "C14": 0.03, "C15": 0.03, "C16": 0.55, "H1": 0.1, "H2": 0.07, "H3": 0.66, "H4": 0.05, "H5": 0.07, "H6": 0.06, "H7": 0.64, "H8": 0.66, "H9": 0.65, "H10": 0.06, "H11": 0.05, "H12": 0.08, "H13": 0.07, "H14": 0.09, "O1": -1.27, "O2": -1.23, "O3": -1.22, "O4": -1.19, "O5": -1.19, "O6": -1.24}, "mean_basin_volumes_Å3": {"C": 9.6, "H": 5.1, "O": 16.9, "Cl": 29.7}}, "structure": {"cell": {"a": 7.918, "b": 7.4, "c": 13.789, "beta": 106.46}, "sites": [["C", "2a", 0.0447, 0, 0.4325], ["C", "2a", 0.0722, 0.5317, 0.8333], ["C", "2a", 0.0827, 0.6614, 0.9075], ["C", "2a", 0.0975, 0.4358, 0.6599], ["C", "2a", 0.1093, 0.5734, 0.7429], ["C", "2a", 0.1274, 0.8373, 0.8906], ["C", "2a", 0.1571, 0.7508, 0.7285], ["C", "2a", 0.1651, 0.8823, 0.8011], ["C", "2a", 0.3398, 0.5726, 0.4153], ["C", "2a", 0.358, 0.1472, 0.2051], ["C", "2a", 0.3659, 0.1928, 0.1087], ["C", "2a", 0.377, 0.28, 0.2782], ["C", "2a", 0.3936, 0.3708, 0.0857], ["C", "2a", 0.4069, 0.4597, 0.2575], ["C", "2a", 0.4159, 0.5014, 0.1605], ["C", "2a", 0.4474, 0.5981, 0.3411], ["H", "2a", 0.0581, 0.3052, 0.683], ["H", "2a", 0.054, 0.6248, 0.9772], ["H", "2a", 0.1058, 0.5542, 0.422], ["H", "2a", 0.1326, 0.9386, 0.9481], ["H", "2a", 0.188, 0.7862, 0.659], ["H", "2a", 0.2001, 1.0196, 0.7878], ["H", "2a", 0.2828, 0.5022, 0.5916], ["H", "2a", 0.2898, 0.0168, 0.4932], ["H", "2a", 0.3166, 0.2089, 0.6141], ["H", "2a", 0.3365, 0.0084, 0.2232], ["H", "2a", 0.3516, 0.0902, 0.0508], ["H", "2a", 0.372, 0.2428, 0.3535], ["H", "2a", 0.401, 0.4086, 0.0112], ["H", "2a", 0.4136, 0.7333, 0.309], ["O", "2a", 0.0099, 0.0829, 0.5014], ["O", "2a", 0.1708, 0.5555, 0.3698], ["O", "2a", 0.2051, 0.9678, 0.4289], ["O", "2a", 0.2599, 0.4115, 0.6384], ["O", "2a", 0.371, 0.091, 0.6063], ["O", "2a", 0.4052, 0.5726, 0.5067], ["Cl", "2a", 0.0057, 0.3145, 0.8553], ["Cl", "2a", 0.4685, 0.72, 0.132]], "relaxed_in": "r²SCAN+rVV10", "starting_structure": "a measured one from the Crystallography Open Database"}, "ground_state": {"method": "r²SCAN+rVV10", "program": "our DFT code", "energy_above_hull_meV_per_atom": 232, "magnetic_order": "none"}, "run_times": {"this_property": ["Our DFT code, r²SCAN+rVV10 single point with Bader charges (76 atoms, 60 k-points): 3.4 min on 16 vCPUs (Intel Xeon)."]}}